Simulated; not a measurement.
{"formula": "Pm2Ni3OsGe4", "space_group": "P-4m2", "property": "relaxed structure and formation energy", "method": {"name": "r²SCAN", "program": "our DFT code", "known_error": "On compounds of trivalent lanthanides with 4f in the core in our tests, it missed measured volumes by 1.5% and five formation enthalpies by 0.1 eV per atom on average. Its competing phases and elements may have used any of our builds. Put on one zero, their energies agreed within 0.13 meV per atom in nine of ten, but about one magnetic run in fifty ended in another state."}, "notes": ["A learned potential took the relaxation's first steps, and DFT finished it. No distortion of lower symmetry was looked for, except any that an order of spins or orbitals brings, so the crystal may be unstable against one.", "The values with spin–orbit coupling rest on a further run, with no atom moved. All the others leave it out. The coupling's change in the states at the Fermi level is from a coarse mesh of k-points, which in our tests left it up to 0.06 per eV per atom off.", "The hull is built from a list of measured and predicted phases of these elements, in the same method. Most of those were relaxed by a learned potential and then loosely by DFT, which in a few left the potential's cell as it was.", "The density takes Pm's mass number as 145.", "The states at the Fermi level are averaged over about 0.1 eV.", "A label such as Ni1 counts that element's sites, in the structure's order.", "Our list of phases has no other structure of this formula, so none was compared.", "Pm is calculated as trivalent, with its 4f electrons held in the core, so their moment and levels are left out. Its PAW file is pslibrary's, regenerated with an added f projector that was set by agreement with VASP.", "Holding 4f in the core leaves false steps in formation energy from one lanthanide to the next. The energy above the hull mostly cancels these steps. A frozen 4f shell overstates the lanthanides' contraction.", "Promethium has no stable isotope, so this crystal is radioactive.", "Its values with spin–orbit coupling are our DFT code's without it, plus the changes that VASP finds in r²SCAN, since our DFT code can't add it with our PAW files that hold 4f electrons in the core."], "structure": {"cell": {"a": 4.105, "c": 9.887}, "sites": [["Pm", "2g", 0, 0.5, 0.2589], ["Ni", "1a", 0, 0, 0], ["Ni", "2g", 0, 0.5, 0.6223], ["Os", "1b", 0.5, 0.5, 0], ["Ge", "1c", 0.5, 0.5, 0.5], ["Ge", "1d", 0, 0, 0.5], ["Ge", "2g", 0, 0.5, 0.8642]], "relaxed_in": "r²SCAN", "before_relaxation": {"source": "a calculated one from the Alexandria database", "space_group": "P-4m2", "cell": {"a": 4.134, "c": 9.964}, "sites": [["Pm", "2g", 0, 0.5, 0.2587], ["Ni", "1a", 0, 0, 0], ["Ni", "2g", 0, 0.5, 0.6241], ["Os", "1b", 0.5, 0.5, 0], ["Ge", "1c", 0.5, 0.5, 0.5], ["Ge", "1d", 0, 0, 0.5], ["Ge", "2g", 0, 0.5, 0.8639]]}}, "values": {"formation_energy_eV_per_atom": -0.663, "energy_above_hull_meV_per_atom": 14, "band_gap_eV": 0.0, "states_at_fermi_level_per_eV_per_atom": 0.35, "unenhanced_sommerfeld_coefficient_mJ_per_K2_per_mol_of_atoms": 0.84, "density_g_per_cm3": 9.44, "volume_Å3_per_atom": 16.66, "magnetic_order_without_4f_moments": "none", "formation_energy_with_spin_orbit_eV_per_atom": -0.664, "band_gap_with_spin_orbit_eV": 0.0, "states_at_fermi_level_with_spin_orbit_per_eV_per_atom": 0.36, "dimensions_of_bonding": 3, "is_polar": false, "nearest_neighbours_Å": {"Ni–Ge": 2.38, "Os–Ge": 2.45, "Pm–Ni": 3.13}, "neighbours": {"Pm": "6 Ni (4 at 3.13 and 2 at 3.28 Å), 8 Ge at 3.15 Å and 2 Os at 3.28 Å", "Ni1": "4 Ge at 2.45 Å, 4 Os at 2.90 Å and 4 Pm at 3.28 Å", "Ni2": "5 Ge (4 at 2.38 and 1 at 2.39 Å) and 4 Pm at 3.13 Å", "Os": "4 Ge at 2.45 Å, 4 Ni at 2.90 Å and 4 Pm at 3.28 Å", "Ge1 and Ge2": "4 Ni at 2.38 Å, 4 Ge at 2.90 Å and 4 Pm at 3.15 Å", "Ge3": "3 Ni (1 at 2.39 and 2 at 2.45 Å), 2 Os at 2.45 Å and 4 Pm at 3.15 Å"}, "shortest_distances_of_other_pairs_Å": {"Ni–Ni": 3.78}, "lowest_mixture_of_other_formulas": [{"formula": "PmNi2Ge2", "space_group": "I4/mmm", "share_of_atoms": 0.5, "formation_energy_eV_per_atom": -0.722, "structure_is_by_analogy": true}, {"formula": "PmNiGe2", "space_group": "Cmcm", "share_of_atoms": 0.4, "formation_energy_eV_per_atom": -0.789, "structure_is_by_analogy": true}, {"formula": "Os", "share_of_atoms": 0.1}], "energy_above_that_mixture_meV_per_atom": 14}, "notes_on_the_results": {"notes": ["The formation energy is relative to double hcp Pm, ferromagnetic fcc Ni, hcp Os and diamond Ge.", "No lower state came from starting with parallel spins."]}, "run_times": {"relaxation_and_ground_state": ["The learned potential PET-OMat, first guess at the structure, which DFT may not use (10 atoms): 12 s on 4 vCPUs (AMD EPYC).", "Our DFT code, r²SCAN single point, 5 runs (10 atoms): from 23 s (196 k-points, light settings) to 50 s (576 k-points) on 4 vCPUs (Intel Xeon), summing to 2.8 min.", "Our DFT code, r²SCAN relaxation (10 atoms, 256 k-points, 6 steps): 20 s on 16 vCPUs (Intel Xeon).", "Our DFT code, r²SCAN single point with band energies (10 atoms, 256 k-points, bands at 148 k-points): 15 s on 16 vCPUs (AMD EPYC)."]}}